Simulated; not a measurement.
{"material": "amorphous Si₈₆Sr₁₄ oxynitride with 71% N", "family": "silicate glasses and oxynitrides", "design": {"base": "Si", "second": "Sr", "second_percent": 14, "third": null, "third_percent": 0, "fourth": null, "fourth_percent": 0, "nitrogen": 71}, "nominal_atomic_percent": {"N": 41.08, "O": 16.78, "Si": 36.25, "Sr": 5.9}, "method": "One cell of this glass, which learned potentials quenched from the melt and DFT then relaxed. One cell's values scatter about the glass's. Springs kept the hot anions from pairing. So fast a quench leaves more disorder than a real glass has, and the composition may really crystallise or unmix. VASP then calculated the cells in r²SCAN+rVV10 at one k-point, without spin. A cell counts as relaxed if no force is over 0.15 eV/Å. A learned potential proposes how the ions follow a strain or a field, and directions in which it slides are pinned. That can leave one cell's modulus a fifth too high. The moduli are Voigt's averages, an upper bound. Neighbours are counted within 1.32 times the cation's usual distance to its three nearest anions, and their means are over the cations. The mean bond length averages each kind of bond's median. The formation energy is from the elements' crystals and molecules, whose runs had their own cutoff and k-meshes, with no correction. The electrons' responses are plain r²SCAN's. The spectrum is of independent electrons on a finer mesh, with the empty bands raised by HSE06's shift. Tauc's line is fitted where α is 30,000 to 200,000 per cm, and no gap is given where it ends well below the cells' lowest transitions. The index is at 633 nm, from ε∞ in a finite field, with that spectrum's dispersion.", "check_against_measurements": {"summary": "Against measurements on dense films and bulk glasses of oxides and oxynitrides, this method's mean error, and its root-mean-square error in a change, were: density 1% low and 5% (45 cases); Young's modulus 18% low and 21% (29 cases); index 1% high and 3% (34 cases); dielectric constant κ 3% low and 37% (76 cases); Tauc gap 13% low and 23% (31 cases, and 1 with no value). Over amorphous materials of all sorts, they were 1% high and 2% for 50 bond lengths, and 1% high and 13% for 53 coordination numbers. No formation energy or thermal conductivity was compared.", "properties": {"density": {"bar": "met", "least_change_taken_as_resolved": "12%"}, "Young's modulus": {"bar": "missed, with an error in a change of 21% (23% among films), against a bar of 11% and 64% for predicting no change", "least_change_taken_as_resolved": "26%"}, "refractive index": {"bar": "missed, with an error in a change of 4.1% among films, against a bar of 3.5% and 19% for predicting no change", "least_change_taken_as_resolved": "7%"}, "dielectric constant κ": {"bar": "missed, with an error in a change of 37% (45% among films), against a bar of 15% and 90% for predicting no change", "least_change_taken_as_resolved": "45%"}, "Tauc gap": {"bar": "missed, with an error in a change of 23%, against a bar of 9% and 39% for predicting no change", "least_change_taken_as_resolved": "26%"}, "mean bond length": {"bar": "missed, with an error in a change of 2.7% among films, against a bar of 2% and 22% for predicting no change", "least_change_taken_as_resolved": "4%"}, "mean coordination number": {"bar": "missed, with an error in a change of 13% (15% among films), against a bar of 10% and 69% for predicting no change", "least_change_taken_as_resolved": "17%"}}}, "atoms_in_the_cell": {"N": 42, "O": 17, "Si": 37, "Sr": 6}, "density_g_per_cm3": 3.03, "youngs_modulus_gpa": 140.861, "mean_coordination": 4.279, "mean_bond_length_angstrom": 1.902, "formation_energy_ev_per_atom": -1.607, "bulk_modulus_gpa": 95.443, "shear_modulus_gpa": 56.164, "failures": [], "structure_from_the_learned_potential": {"cubic_cell_side_angstrom": 11.013, "positions_angstrom": {"N": [[6.683, 3.101, 10.441], [10.246, 10.978, 0.607], [3.118, 10.224, 5.77], [1.741, 8.121, 9.212], [9.276, 8.302, 2.069], [5.579, 6.012, 3.916], [1.641, 9.112, 0.706], [11.011, 6.801, 0.265], [5.111, 5.344, 10.493], [4.712, 3.804, 8.455], [3.21, 5.821, 8.566], [0.051, 10.59, 5.508], [3.168, 1.502, 9.145], [6.767, 9.672, 1.907], [4.088, 1.879, 6.496], [9.544, 1.584, 6.423], [7.559, 8.162, 4.348], [10.266, 8.23, 4.681], [1.271, 4.532, 1.864], [5.416, 9.804, 7.401], [8.935, 3.655, 1.076], [8.792, 7.126, 6.905], [3.389, 9.332, 2.856], [5.944, 1.283, 8.455], [1.852, 0.967, 0.599], [1.301, 1.507, 6.754], [6.348, 6.261, 6.238], [8.97, 10.559, 3.569], [9.861, 5.793, 2.704], [2.794, 6.482, 0.369], [5.068, 10.944, 3.696], [8.557, 2.158, 8.572], [6.845, 4.715, 1.913], [0.75, 10.148, 2.837], [0.959, 7.307, 2.792], [7.665, 0.3, 10.508], [4.549, 8.02, 9.806], [7.415, 5.387, 8.725], [3.733, 4.953, 5.703], [2.83, 3.713, 10.77], [6.933, 1.707, 1.916], [5.01, 0.268, 1.164]], "O": [[9.908, 10.767, 8.852], [2.656, 1.056, 4.341], [9.004, 8.796, 10.387], [8.48, 4.34, 6.521], [2.145, 3.835, 7.507], [5.278, 7.039, 1.457], [10.667, 3.647, 7.622], [7.857, 10.633, 7.462], [4.936, 8.381, 5.106], [6.468, 1.054, 5.797], [0.787, 2.52, 9.497], [4.975, 2.447, 3.785], [8.453, 6.34, 0.427], [3.378, 8.033, 7.183], [6.092, 3.656, 5.635], [0.124, 2.255, 4.363], [4.012, 4.736, 2.091]], "Si": [[0.823, 10.713, 1.045], [5.406, 2.215, 5.407], [7.761, 5.734, 7.107], [9.073, 0.66, 7.772], [4.497, 6.87, 0.011], [3.418, 10.588, 4.098], [10.494, 10.037, 4.062], [5.355, 5.098, 5.371], [1.755, 8.812, 2.394], [5.411, 1.294, 2.696], [3.461, 4.736, 7.294], [3.247, 7.518, 8.742], [11.003, 1.233, 5.599], [2.174, 2.085, 10.404], [7.262, 3.241, 1.074], [6.215, 4.514, 9.476], [9.3, 10.501, 10.402], [6.317, 0.15, 7.181], [4.424, 2.063, 8.241], [9.188, 3.063, 7.189], [1.047, 2.758, 7.895], [8.114, 9.282, 2.945], [2.695, 4.846, 1.058], [4.298, 9.139, 6.411], [6.767, 0.176, 0.963], [10.273, 7.432, 3.171], [8.538, 5.203, 1.689], [5.02, 9.901, 2.322], [8.815, 7.862, 5.451], [1.498, 7.651, 10.799], [6.133, 7.327, 4.851], [5.421, 5.603, 2.297], [2.741, 0.916, 6.039], [3.752, 4.653, 9.711], [9.451, 7.655, 0.5], [0.407, 5.927, 1.836], [7.191, 1.741, 9.522]], "Sr": [[0.816, 8.774, 6.937], [2.185, 3.555, 4.041], [9.8, 1.727, 2.434], [6.947, 8.231, 8.767], [3.491, 10.352, 10.251], [9.952, 4.433, 9.975]]}}, "structure_relaxed_by_dft": {"cubic_cell_side_angstrom": 10.995, "positions_angstrom": {"N": [[6.648, 3.075, 10.419], [10.231, 10.967, 0.599], [3.104, 10.197, 5.766], [1.705, 8.077, 9.193], [9.25, 8.291, 2.08], [5.597, 6.0, 3.91], [1.64, 9.088, 0.708], [10.988, 6.785, 0.283], [5.11, 5.341, 10.474], [4.705, 3.791, 8.435], [3.211, 5.805, 8.55], [0.04, 10.581, 5.502], [3.151, 1.503, 9.123], [6.742, 9.64, 1.893], [4.075, 1.872, 6.477], [9.519, 1.597, 6.39], [7.543, 8.177, 4.357], [10.239, 8.233, 4.686], [1.269, 4.514, 1.881], [5.421, 9.76, 7.373], [8.926, 3.66, 1.035], [8.779, 7.149, 6.93], [3.377, 9.304, 2.861], [5.931, 1.262, 8.419], [1.853, 0.956, 0.594], [1.288, 1.493, 6.762], [6.348, 6.26, 6.236], [8.945, 10.572, 3.542], [9.829, 5.784, 2.713], [2.785, 6.462, 0.371], [5.051, 10.93, 3.686], [8.536, 2.149, 8.549], [6.83, 4.696, 1.902], [0.73, 10.121, 2.826], [0.946, 7.288, 2.81], [7.654, 0.283, 10.474], [4.52, 8.008, 9.797], [7.425, 5.37, 8.726], [3.749, 4.945, 5.692], [2.845, 3.699, 10.77], [6.933, 1.698, 1.906], [5.004, 0.273, 1.176]], "O": [[9.907, 10.755, 8.825], [2.642, 1.048, 4.333], [9.005, 8.783, 10.369], [8.477, 4.362, 6.502], [2.133, 3.835, 7.459], [5.263, 7.03, 1.468], [10.648, 3.644, 7.608], [7.858, 10.602, 7.43], [4.906, 8.353, 5.082], [6.449, 1.033, 5.757], [0.788, 2.554, 9.498], [4.948, 2.452, 3.761], [8.426, 6.344, 0.431], [3.36, 8.011, 7.173], [6.097, 3.637, 5.62], [0.151, 2.273, 4.362], [4.002, 4.722, 2.109]], "Si": [[0.82, 10.684, 1.046], [5.387, 2.205, 5.385], [7.761, 5.746, 7.111], [9.067, 0.661, 7.737], [4.487, 6.857, 0.021], [3.412, 10.563, 4.092], [10.46, 10.035, 4.055], [5.372, 5.089, 5.365], [1.752, 8.787, 2.402], [5.41, 1.291, 2.683], [3.467, 4.718, 7.281], [3.224, 7.495, 8.73], [10.983, 1.242, 5.59], [2.169, 2.09, 10.392], [7.26, 3.226, 1.058], [6.215, 4.505, 9.468], [9.291, 10.488, 10.371], [6.314, 0.133, 7.145], [4.418, 2.051, 8.218], [9.165, 3.065, 7.172], [1.049, 2.756, 7.887], [8.09, 9.281, 2.938], [2.688, 4.832, 1.072], [4.283, 9.107, 6.394], [6.764, 0.167, 0.959], [10.242, 7.421, 3.188], [8.519, 5.192, 1.679], [5.004, 9.877, 2.322], [8.792, 7.888, 5.472], [1.488, 7.626, 10.792], [6.129, 7.321, 4.848], [5.416, 5.585, 2.3], [2.722, 0.907, 6.037], [3.754, 4.642, 9.697], [9.438, 7.649, 0.515], [0.399, 5.905, 1.856], [7.173, 1.726, 9.493]], "Sr": [[0.827, 8.749, 6.908], [2.218, 3.556, 4.06], [9.822, 1.768, 2.424], [6.931, 8.227, 8.779], [3.49, 10.34, 10.233], [9.972, 4.492, 9.933]]}}, "run_times": ["melt and quench on the learned potential PET-MAD-S 1.6 (with VASP's single points, to correct its pressure), 6 runs (102 atoms): 3,586 to 8,202 s each on 4 vCPUs (AMD EPYC, Intel Xeon).", "r²SCAN+rVV10 relaxation in VASP, 6 runs (102 atoms): 415 to 620 s each on 16 vCPUs (AMD EPYC).", "r²SCAN response to a field in VASP, 4 runs (102 atoms): 1,119 to 3,056 s each on 16 vCPUs (AMD EPYC).", "r²SCAN+rVV10 force constants in VASP, 4 runs (102 atoms): 362 to 670 s each on 16 vCPUs (AMD EPYC, Intel Xeon).", "r²SCAN+rVV10 elastic constants in VASP, 6 runs (102 atoms): 590 to 950 s each on 16 vCPUs (AMD EPYC, Intel Xeon).", "HSE06 levels in VASP, 4 runs (102 atoms): 102 to 177 s each on 16 vCPUs (AMD EPYC, Intel Xeon).", "r²SCAN optical spectrum in VASP, 4 runs (102 atoms): 405 to 576 s each on 16 vCPUs (AMD EPYC, Intel Xeon)."]}